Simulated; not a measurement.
{"formula": "Ni2IrZn", "space_group": "Pmm2", "property": "magnetic moments under pressure", "method": {"name": "r²SCAN, from cells of slightly less and more volume with the shape and atoms relaxed, at 0 K", "program": "dft", "known_error": "In our tests of r²SCAN on three strongly magnetic metals, the net moment's fall with pressure was within 12% of the measured one in two of them, but three times too small in YFe₂, and in 29 crystals whose d ln m/d ln V was 1 or more, another meta-GGA found no magnetic order in half, and typically differed by a factor of two in the rest."}, "notes": ["The values leave out spin–orbit coupling."], "caution": "The crystal's structure or ground state is in some doubt; see the notes after the results.", "structure": {"cell": {"a": 2.618, "b": 4.199, "c": 4.395}, "sites": [["Ni", "1a", 0, 0, 0], ["Ni", "1b", 0, 0.5, 0.358], ["Ir", "1c", 0.5, 0, 0.49], ["Zn", "1d", 0.5, 0.5, 0.865]], "relaxed_in": "r²SCAN", "starting_structure": "a calculated one from the Alexandria database"}, "values": {"log_moment_slope_with_log_volume": null, "hydrostatic_bulk_modulus_GPa": 229}, "ground_state": {"method": "r²SCAN", "program": "dft", "energy_above_hull_meV_per_atom": 34, "magnetic_order": "ferromagnetic", "kind_of_order_is_decided_in_this_method": false}, "notes_on_the_results": {"notes": ["With 2% less and more volume (steps of 0.02 in ln V), and the shape and atoms relaxed, in the same magnetic order, the pressure changes by +4.83 and −4.33 GPa, which is a bulk modulus of 229 GPa. Each 1% of volume changes a by 0.29%, b by 0.33% and c by 0.38%.", "The moments are lost when squeezed, so no slope is given. From the squeezed cell to the stretched one, the integral of the spin density's size is 0.000, 0.063 and 0.113 μB per atom.", "The remaining notes are on the crystal's structure and ground state.", "Another structure of this formula, one from Alexandria in space group Cmmm, lies 23 meV per atom below the crystal.", "The magnetic order is undecided, since the lowest states are too close to rank with confidence. DFT often gives a metal weak moments that the real one lacks, so this one's may not be real.", "The moments vanish in a run with spin–orbit coupling, so the magnetic order that is given may exist only without it."]}, "run_times": {"this_property": ["r²SCAN relaxation in a fixed cell, 7 runs (4 atoms, 4,356 k-points, spin-polarised): from 37 s (1 step) to 89 s (4 steps) on 16 vCPUs, summing to 7.3 min."]}}